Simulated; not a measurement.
{"formula": "Cs4SnGe3Cl12", "space_group": "Im-3m", "property": "refractive index and optical absorption", "method": {"name": "r²SCAN+rVV10 by independent particles, moved to HSE06's gap, without excitons, local fields, phonons or spin–orbit coupling", "program": "dft", "known_error": "In our tests on 54 crystals with direct gaps over 1.2 eV, it missed the refractive index measured below the gap by 3% on average, while Abbe numbers were about a quarter too high, and absorption near the edge was often only half the measured."}, "notes": ["The onsets share the error of HSE06's gap. In our tests on 31 oxides and halides of Zn, Cd, Ga, In, Ge, Sn or Sb, HSE06's gap was nearly always narrower than the measured one, by 0.55 eV on average.", "If this is a halide perovskite, its gap with the coupling is far too narrow: in our tests by 0.5 eV with germanium, and in static cubic cells by 1.1 to 2.1 with tin and 1.5 with lead.", "The remaining notes are on the crystal's structure and ground state.", "With spin–orbit coupling a gap in r²SCAN+rVV10 is usually too narrow, so it needn't be nearer the real one than the gap without."], "caution": "Some of these results are doubtful; see the notes after them.", "structure": {"cell": {"a": 10.613}, "sites": [["Cs", "8c", 0.25, 0.25, 0.25], ["Sn", "2a", 0, 0, 0], ["Ge", "6b", 0, 0.5, 0.5], ["Cl", "12d", 0.25, 0, 0.5], ["Cl", "12e", 0.2571, 0, 0]], "relaxed_in": "r²SCAN+rVV10", "starting_structure": "a calculated one from the Alexandria database"}, "values": {"refractive_index_at_long_wavelengths": 2.33, "electronic_permittivity": 5.45, "refractive_index_at_589_nm": 2.52, "abbe_number": null, "onset_of_direct_absorption_at_1_per_μm_eV": 1.21, "onset_above_band_gap_eV": 0.03, "onset_of_direct_absorption_at_10_per_μm_eV": 2.29, "direct_absorption_at_589_nm_per_μm": 8.2, "efficiency_of_an_ideal_solar_cell_0.5_μm_thick_by_direct_absorption_percent": 31.9}, "ground_state": {"method": "r²SCAN+rVV10", "program": "dft", "energy_above_hull_meV_per_atom": 41, "magnetic_order": "none"}, "notes_on_the_results": {"notes": ["Every transition is moved up by 0.41 eV, which makes the least direct gap 1.18 eV, as in HSE06. That is also its band gap. The calculated cell is nearly 4 copies of a smaller one, whose bands it folds together, so the least direct gap here may be an indirect gap of that smaller cell.", "The transition across r²SCAN+rVV10's least direct gap, at H in this cell's folded zone, is allowed: its Kane energy 2|p|²/m is 9.51 eV, as a mean over polarisations. That is summed over the 3 transitions within about 0.03 eV of the lowest.", "Up to 8 eV, the mean ε₂, smoothed by 0.1 eV, has peaks of 5.3 at 3.5 eV and 3.0 at 5.9 eV.", "Light of 589 nm lies above the direct gap, so the index there is the real part of a complex one, which we haven't tested and which can change fast with the wavelength. The index rises by 0.0456 from 656 to 486 nm, for an Abbe number of 33.4, which doesn't count, since the crystal absorbs at or near those wavelengths.", "Sunlight (AM1.5G) offers 40.7 mA/cm² above the band gap of 1.18 eV, of which a film 500 nm thick on a mirror, with no reflection at its front, absorbs 38.9. With only the radiative loss of a perfect absorber with that gap, a film's efficiency would be 31.9%.", "Spin–orbit coupling, which is left out, narrows the band gap by 0.19 eV, and may move the onsets by as much. The absorption at 589 nm could then be much stronger.", "The remaining notes are on the crystal's structure and ground state.", "At its size, the gap in r²SCAN+rVV10 is typically 20 to 40% too narrow, by our tests, and can be under half the real one."]}, "run_times": {"this_property": ["HSE06 single point with band energies (20 atoms, 3×3×3 k-mesh, bands at 2 k-points): 40 s on 16 vCPUs (Intel Xeon).", "r²SCAN+rVV10 single point with independent-particle optics (20 atoms, 4×4×4 k-mesh, 193 bands, k·p interpolation between the k-points): 2.0 min on 4 vCPUs (Intel Xeon).", "r²SCAN+rVV10 single point with independent-particle optics (20 atoms, 4×4×4 k-mesh, 1 k-point for the optics, 32 empty bands): 53 s on 4 vCPUs (Intel Xeon).", "Together these used 22 vCPU-minutes."]}}